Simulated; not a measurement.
{"formula": "NiMoO4", "space_group": "P2_1/c", "property": "refractive index and optical absorption", "method": {"name": "r²SCAN+U by independent particles, moved to HSE06's gap, without excitons, local fields, phonons or spin–orbit coupling", "program": "dft", "known_error": "We have no test on magnets, and in our tests on 54 other crystals with direct gaps over 1.2 eV, it missed the refractive index measured below the gap by 3% on average."}, "notes": ["In a magnet one shift for all transitions is crude, and those within an ion's own shell, which colour many such crystals, are missing.", "The onsets share the error of HSE06's gap. In our tests on 44 magnetic insulators of 3d metals, HSE06 missed the measured gap, mostly an edge of absorption, by 0.7 eV on average, and was usually too wide.", "The remaining notes are on the crystal's structure and ground state.", "In our tests on oxides of divalent Mn or Ni, the gap in r²SCAN with a U was mostly too narrow, by up to 1.8 eV.", "r²SCAN+U can choose the wrong magnetic order, or give one to a crystal that really has none."], "structure": {"cell": {"a": 5.32, "b": 8.564, "c": 7.988, "beta": 123.09}, "sites": [["Ni", "4e", 0.173, 0.0509, 0.4003], ["Mo", "4e", 0.3414, 0.6803, 0.5982], ["O", "4e", 0.1069, 0.6498, 0.0326], ["O", "4e", 0.176, 0.5551, 0.391], ["O", "4e", 0.3162, 0.2479, 0.8504], ["O", "4e", 0.413, 0.5785, 0.8188]], "relaxed_in": "r²SCAN+U (U = 2.4 eV on Ni and 2.7 eV on Mo)", "starting_structure": "a calculated one from the Alexandria database"}, "values": {"refractive_index_at_long_wavelengths": 2.12, "electronic_permittivity": 4.48, "refractive_index_at_589_nm": 2.18, "refractive_index_at_589_nm_by_polarisation": {"at 22° from a": 2.15, "along b": 2.19, "at 55° from c": 2.21}, "birefringence_at_long_wavelengths": 0.051, "birefringence_at_589_nm": 0.056, "abbe_number": 24, "onset_of_direct_absorption_at_1_per_μm_eV": 4.54, "onset_above_band_gap_eV": 0.07, "onset_of_direct_absorption_at_10_per_μm_eV": 4.71, "direct_absorption_at_589_nm_per_μm": 0, "efficiency_of_an_ideal_solar_cell_0.5_μm_thick_by_direct_absorption_percent": 0.0}, "ground_state": {"method": "r²SCAN+U", "program": "dft", "energy_above_hull_meV_per_atom": 30, "magnetic_order": "antiferromagnetic"}, "notes_on_the_results": {"notes": ["Every transition is moved up by 0.97 eV, which makes the least direct gap 4.52 eV, as in HSE06. The band gap in HSE06 is 4.47 eV, and without phonons nothing is absorbed between the two.", "The transition across r²SCAN+U's least direct gap is forbidden or nearly so: its Kane energy 2|p|²/m is under 0.01 eV. The first transition at that point whose mean Kane energy is 1 eV or more lies 0.85 eV higher.", "Some polarisation reaches 1 per μm at 4.52 eV, and at 4.60 eV all of them do, a spread of 0.08 eV. The first polarisation lies at 27° from c and the last at 42° from b, 89° apart.", "Up to 12 eV, the mean ε₂, smoothed by 0.1 eV, has peaks of 5.7 at 5.7 eV and 5.7 at 8.0 eV.", "The remaining notes are on the crystal's structure and ground state.", "The crystal lies 30 meV per atom above another structure of this formula, one from the Materials Project in space group P2/c."]}, "run_times": {"this_property": ["HSE06 single point with band energies (48 atoms, 12 k-points, bands at 5 k-points, spin-polarised): 2.1 min on 32 vCPUs (AMD EPYC).", "r²SCAN+U single point with independent-particle optics, 2 runs (48 atoms, 60 k-points, spin-polarised): 5.5 min (1 k-point for the optics, 159 empty bands) and 70 min (215 empty bands, k·p interpolation between the k-points) on 16 vCPUs (AMD EPYC).", "Together these used 21 vCPU-hours."]}}